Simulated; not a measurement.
{"formula": "Li5BiO5", "space_group": "C2/m", "property": "band gap under pressure", "method": {"name": "r²SCAN, from cells of slightly less and more volume with the shape and atoms relaxed, at 0 K", "program": "dft", "known_error": "In our tests of r²SCAN on nine mostly stiff crystals without moments, the gap's dE/d ln V was on average 1.0 eV from the measured one and its dE/dP 7 meV per GPa, though a soft crystal's error per GPa can be many times that."}, "notes": ["The slopes leave out spin–orbit coupling, which can change them.", "The remaining notes are on the crystal's structure and ground state.", "The gap in r²SCAN is typically 20 to 30% too narrow, by our tests."], "values": {"gap_slope_with_pressure_meV_per_GPa": 35.9, "gap_slope_with_log_volume_eV": -3.15, "least_direct_gap_slope_with_log_volume_eV": -4.61, "hydrostatic_bulk_modulus_GPa": 87.8}, "structure": {"cell": {"a": 9.83, "b": 4.196, "c": 5.944, "beta": 109.45}, "sites": [["Li", "2a", 0, 0, 0], ["Li", "4i", 0.2878, 0, 0.1564], ["Li", "4i", 0.3111, 0, 0.64], ["Bi", "2c", 0, 0, 0.5], ["O", "2d", 0, 0.5, 0.5], ["O", "4i", 0.1492, 0, 0.3212], ["O", "4i", 0.1642, 0, 0.8259]], "relaxed_in": "r²SCAN", "starting_structure": "a calculated one from the Materials Project"}, "ground_state": {"method": "r²SCAN", "program": "dft", "energy_above_hull_meV_per_atom": 0, "band_gap_eV": 2.13, "band_gap_with_spin_orbit_eV": 2.16, "magnetic_order": "none"}, "notes_on_the_results": {"notes": ["With 2% less and more volume (steps of 0.02 in ln V), and the shape and atoms relaxed, the pressure changes by +1.83 and −1.68 GPa, which is a bulk modulus of 87.8 GPa. Each 1% of volume changes a by 0.45%, b by 0.25% and c by 0.34%, and the angles too.", "The r²SCAN gap changes by +63 meV when squeezed and by −63 meV when stretched, so dE/d ln V is −3.15 eV and dE/dP is 35.9 meV per GPa.", "The least direct gap changes by +93 meV when squeezed and by −91 meV when stretched, so its dE/d ln V is −4.61 eV and its dE/dP is 52.6 meV per GPa.", "The remaining notes are on the crystal's structure and ground state.", "The crystal's relaxation began in space group Cm with 11 atoms in the primitive cell, and ended within 0.03 Å of the higher symmetry of space group C2/m."]}, "run_times": {"this_property": ["r²SCAN relaxation in a fixed cell, 7 runs (11 atoms, 360 k-points): from 7 s (1 step) to 16 s (4 steps) on 16 vCPUs (AMD EPYC), summing to 85 s.", "r²SCAN single point with band energies, 3 runs (11 atoms, 100 k-points, bands at 86 k-points): 10 to 11 s each on 4 vCPUs (AMD EPYC), summing to 32 s.", "Together these used 25 vCPU-minutes."]}}